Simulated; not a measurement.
{"formula": "La5ZnSi3", "space_group": "P-62m", "property": "electric field gradients and quadrupole couplings", "method": {"name": "r²SCAN", "program": "dft", "known_error": "In our tests on 74 crystals, none a known magnet or with a U, 83 quadrupole couplings lay typically 10% from the measured ones, but small ones can be far off, and in four salts with nearly degenerate d orbitals Fe's Mössbauer splittings were mostly 1.6 to 3 times too large."}, "notes": ["The gradients are for atoms at rest. Vzz is the tensor's principal value of largest size. A coupling is the size of eQVzz/h, for the isotope's tabulated quadrupole moment Q (Stone, IAEA, INDC(NDS)-0833, 2021). A site's number counts its element's sites in the structure's order.", "The gradients are those of the magnetic state, whose order, uneven filling of the orbitals or slight distortion can give a site a gradient or an asymmetry that the structure's symmetry forbids. Where it makes a site's atoms differ, the largest is given. An NQR line leaves out the hyperfine field of that order, which would split it.", "The remaining notes are on the crystal's structure and ground state.", "r²SCAN can give a metal moments that are too large, or that the real one lacks, and can choose the wrong order."], "caution": "Some of these results are doubtful; see the notes after them.", "values": {"sites": {"La1": {"Vzz_1e21_V_per_m2": -5.48, "asymmetry": 0.61, "Vzz_axis": "at right angles to c", "isotope": "139La", "quadrupole_coupling_size_MHz": 27.3, "highest_NQR_line_MHz": 5.62}, "La2": {"Vzz_1e21_V_per_m2": -3.21, "asymmetry": 0.58, "Vzz_axis": "along c", "isotope": "139La", "quadrupole_coupling_size_MHz": 16.0, "highest_NQR_line_MHz": 3.31}, "La3": {"Vzz_1e21_V_per_m2": 11.5, "asymmetry": 0.0, "Vzz_axis": "along c (towards a neighbouring La)", "isotope": "139La", "quadrupole_coupling_size_MHz": 57.4, "highest_NQR_line_MHz": 12.3}, "Zn": {"Vzz_1e21_V_per_m2": -6.45, "asymmetry": 0.0, "isotope": "67Zn", "quadrupole_coupling_size_MHz": 19.0, "highest_NQR_line_MHz": 5.71}, "Si1": {"Vzz_1e21_V_per_m2": -1.69, "asymmetry": 0.83}, "Si2": {"Vzz_1e21_V_per_m2": -1.31, "asymmetry": 0.69}}}, "structure": {"cell": {"a": 9.238, "c": 6.709}, "sites": [["La", "3f", 0.2686, 0, 0], ["La", "3g", 0.6997, 0, 0.5], ["La", "4h", "1/3", "2/3", 0.2339], ["Zn", "2e", 0, 0, 0.3004], ["Si", "3f", 0.6199, 0, 0], ["Si", "3g", 0.3591, 0, 0.5]], "relaxed_in": "r²SCAN", "starting_structure": "a guess, made by putting other elements into another crystal's structure, and relaxing or resizing it with learned potentials"}, "ground_state": {"method": "r²SCAN", "program": "dft", "energy_above_hull_meV_per_atom": 102, "magnetic_order": "ferromagnetic"}, "notes_on_the_results": {"notes": ["At Zn, Si1 and Si2, a coarser mesh of k-points may change the gradient by up to a quarter, or by 0.04 × 10²¹ V/m² where it is small.", "Where the asymmetry is near 1, Vzz's sign and axis say little.", "The remaining notes are on the crystal's structure and ground state.", "The crystal's relaxation began in space group P6_3/mcm with 18 atoms in the primitive cell, and didn't keep that symmetry."]}, "run_times": {"this_property": ["r²SCAN single point with electric field gradients, 2 runs (36 atoms, spin-polarised): 92 s (75 k-points) and 7.3 min (144 k-points) on 16 vCPUs."]}}